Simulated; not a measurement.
{"formula": "ZnGeO3", "space_group": "R-3", "property": "surface energy and band edges", "of": {"face": "(1 0 -1 4)", "termination": "O, with 2 O at 0.67 Å beneath it as cut"}, "method": {"name": "r²SCAN on a slab, with HSE06 for the band edges that are marked so", "program": "dft", "known_error": "In our tests on ten faces, ionisation energies were on average 0.4 eV off in HSE06 and 0.8 in r²SCAN, and up to 1.1 and 1.7 too low (MgO), and seven faces' affinities 0.3 and 0.4 eV off on average, and up to 0.9 and 1.2; the surface energy is untested."}, "notes": ["The band edges are the crystal's own, and leave out the face's states in the gap.", "The cut breaks 16.4 Zn–O (1.99 to 2.30 Å) and 5.5 Ge–O (1.93 Å) bonds per nm², for the two new faces together.", "The slab is bare and stoichiometric. A learned potential (PET-OMat) chose its cut and starting positions, from which r²SCAN relaxed it, with its middle held. A reconstruction may have been missed.", "The remaining notes are on the crystal's structure and ground state.", "The gap in r²SCAN is typically 20 to 30% too narrow, by our tests."], "caution": "The crystal's structure or ground state is in some doubt; see the notes after the results.", "structure": {"cell": {"a": 4.966, "c": 13.853}, "sites": [["Zn", "6c", 0, 0, 0.1326], ["Ge", "6c", 0, 0, 0.3437], ["O", "18f", 0.015, 0.3766, 0.9237]], "relaxed_in": "r²SCAN", "starting_structure": "a calculated one from the Materials Project", "slab": {"atoms": 60, "thickness_A": 16.2, "surface_cell": {"a": 4.97, "b": 7.36, "gamma": 90.0}}}, "values": {"surface_energy_J_per_m2": 1.16, "ionisation_energy_eV": 8.01, "electron_affinity_eV": 4.82, "ionisation_energy_hse06_eV": 8.85, "electron_affinity_hse06_eV": 4.42, "gap_at_face_eV": 2.53, "filled_surface_states_above_valence_top_eV": 0.55, "empty_surface_states_below_conduction_bottom_eV": 0.12, "tensile_surface_stress_averaged_over_directions_N_per_m": 2.8, "outer_atoms_move_out_from_slab_middle_A": {"O": -0.04}}, "ground_state": {"method": "r²SCAN", "program": "dft", "energy_above_hull_meV_per_atom": 16, "magnetic_order": "none"}, "notes_on_the_results": {"notes": ["The remaining notes are on the crystal's structure and ground state.", "Learned potentials relaxed some other structures of this formula and put them higher, and DFT didn't calculate them, so one may still be lower."]}, "run_times": {"this_property": ["The learned potential PET-OMat, first guess at the structure, which DFT may not use (10 atoms): 13 s on 4 vCPUs (Intel Xeon).", "The learned potential PET-OMat, screening and relaxations of candidate slabs, 3 runs (at most 128 atoms): from 57 s (1 face) to 4.6 min (14 faces) on 16 vCPUs (AMD EPYC), summing to 6.6 min.", "r²SCAN relaxation in a fixed cell, 6 runs (cell with vacuum): from 24 s (50 atoms, 16 k-points, 4 steps) to 4.8 min (60 atoms, 12 k-points, 8 steps) on 16 vCPUs, summing to 9.9 min.", "r²SCAN single point, 7 runs: from 10 s (10 atoms, 120 k-points) to 33 s (40 atoms, 6 k-points, cell with vacuum) on 4 vCPUs (Intel Xeon), summing to 2.1 min.", "r²SCAN single point, 5 runs (cell with vacuum): from 12 s (30 atoms, 20 k-points) to 28 s (60 atoms, 15 k-points) on 16 vCPUs, summing to 1.7 min.", "r²SCAN single point with band energies, 3 runs (cell with vacuum): from 14 s (50 atoms, 25 k-points, bands at 14 k-points) to 1.8 min (60 atoms, 15 k-points, bands at 29 k-points) on 16 vCPUs (AMD EPYC), summing to 3.0 min.", "r²SCAN single point with band energies, 2 runs (10 atoms, bands at 1 k-point): 5 s (4×4×4 k-mesh) and 5 s (81 k-points) on 4 vCPUs (Intel Xeon).", "HSE06 single point with band energies (10 atoms, 4×4×4 k-mesh, bands at 1 k-point): 17 s on 16 vCPUs (Intel Xeon).", "HSE06 single point, 3 runs (cell with vacuum): from 85 s (30 atoms, 9 k-points) to 5.0 min (40 atoms, 6 k-points) on 16 vCPUs, summing to 8.1 min.", "Together these used 8.0 vCPU-hours.", "These runs were for 3 cuts of its faces together."]}}